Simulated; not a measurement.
{"formula": "Rb2PbCd2Te4", "space_group": "C2/m", "property": "effective masses", "method": {"name": "r²SCAN+rVV10 without spin–orbit coupling or phonons, as the bare bands' conductivity masses, averaged over each edge's carriers at 300 K", "program": "The DFT code and BoltzTraP2 26.3.1", "known_error": "Without spin–orbit coupling, masses in compounds of Tl, Pb, Bi, Po or At can be far off, and in our tests on two lead chalcogenides were about four times the measured ones or more."}, "notes": ["A carrier's mass is the harmonic mean over directions.", "The distance to the next band is the least at one k-point, among the states within 0.1 eV of the edge.", "Spin–orbit coupling on its heavy atoms can change the masses markedly.", "Coordinates of k are in the reciprocal axes of the conventional cell.", "The remaining notes are on the crystal's structure and ground state.", "Without spin–orbit coupling, the gap in r²SCAN+rVV10 of a compound of Pb, Bi or Po can be far wider than the real one, as it is in PbTe and Bi₂Te₃.", "With spin–orbit coupling a gap in r²SCAN+rVV10 is usually too narrow, so it needn't be nearer the real one than the gap without."], "structure": {"cell": {"a": 17.214, "b": 4.634, "c": 8.694, "beta": 109.51}, "sites": [["Rb", "4i", 0.1265, 0, 0.5526], ["Pb", "2a", 0, 0, 0], ["Cd", "4i", 0.3298, 0, 0.0208], ["Te", "4i", 0.2053, 0, 0.1896], ["Te", "4i", 0.4852, 0, 0.2523]], "relaxed_in": "r²SCAN+rVV10", "starting_structure": "a calculated one from the Alexandria database"}, "values": {"electron_mass_mₑ": 0.43, "electron_masses_by_direction_mₑ": {"along b": 0.27, "at 3° from a": 0.35, "at 3° from the normal to the ab plane": 2.3}, "electron_density_of_states_mass_mₑ": 0.88, "effective_density_of_conduction_states_at_300_K_per_cm3": 2.1e+19, "conduction_bottom_at": "near k = (0.21, 0, −0.06)", "distance_to_the_next_conduction_band_eV": 0.08, "hole_mass_mₑ": 0.74, "hole_masses_by_direction_mₑ": {"along b": 0.38, "along c": 0.71, "normal to the bc plane": 44}, "hole_density_of_states_mass_mₑ": 2.7, "effective_density_of_valence_states_at_300_K_per_cm3": 1.1e+20, "valence_top_at": "near k = (0.34, 0.17, −0.52)", "distance_to_the_next_valence_band_eV": 0.56}, "ground_state": {"method": "r²SCAN+rVV10", "program": "dft", "energy_above_hull_meV_per_atom": 0, "magnetic_order": "none"}, "run_times": {"this_property": ["r²SCAN+rVV10 single point with band energies, 6 runs (9 atoms, 36 k-points): from 6 s (bands at 269 k-points) to 19 s (bands at 320 k-points) on 16 vCPUs, summing to 86 s.", "r²SCAN+rVV10 single point with band energies (9 atoms, 36 k-points, bands at 2 k-points): 9 s on 4 vCPUs (Intel Xeon).", "BoltzTraP2, band interpolation and Boltzmann transport (9 atoms, 4 bands, 780 irreducible k-points): 19 s on 4 vCPUs (AMD EPYC).", "Together these used 25 vCPU-minutes."]}}